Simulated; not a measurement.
{"formula": "La2PtTe", "space_group": "R-3m", "property": "electric field gradients and quadrupole couplings", "method": {"name": "r²SCAN+rVV10", "program": "dft", "known_error": "These runs use's own PAW data, which differ from the ground state's."}, "notes": ["The gradients are for atoms at rest. Vzz is the tensor's principal value of largest size. A coupling is the size of eQVzz/h, for the isotope's tabulated quadrupole moment Q (Stone, IAEA, INDC(NDS)-0833, 2021).", "Spin–orbit coupling is left out, which can move the gradients at and beside Pt and Te. In our tests it moved some heavy elements' by next to nothing, and Bi's in Bi₂Se₃ by over half.", "We haven't compared a gradient at Pt with measurement, so the known error doesn't cover it."], "caution": "Some of these results are doubtful; see the notes after them.", "structure": {"cell": {"a": 4.289, "c": 23.168}, "sites": [["La", "6c", 0, 0, 0.2619], ["Pt", "3a", 0, 0, 0], ["Te", "3b", 0, 0, 0.5]], "relaxed_in": "r²SCAN+rVV10", "starting_structure": "a calculated one from the Alexandria database"}, "values": {"sites": {"La": {"Vzz_1e21_V_per_m2": -6.75, "asymmetry": 0.0, "isotope": "139La", "quadrupole_coupling_size_MHz": 33.6, "highest_NQR_line_MHz": 7.21}, "Pt": {"Vzz_1e21_V_per_m2": -4.19, "asymmetry": 0.0, "Vzz_axis": "along c"}, "Te": {"Vzz_1e21_V_per_m2": 3.56, "asymmetry": 0.0}}}, "ground_state": {"method": "r²SCAN+rVV10", "program": "dft", "energy_above_hull_meV_per_atom": 34, "magnetic_order": "none"}, "notes_on_the_results": {"notes": ["By Löwdin's projections in the DFT code, Pt's d orbitals hold 9.00 electrons, and dxy + dx²−y² − (dxz + dyz)/2 − dz² is −0.01, with z along the axis of Vzz. These counts move charge from anions to cations, so they compare only between sites with like neighbours, and to about 0.03 electron. A positive imbalance makes Vzz more positive, but uneven p orbitals, which aren't counted, often outweigh it.", "The gradient at Pt is what is left of large parts that cancel.", "At La and Te, a coarser mesh of k-points may change the gradient by up to a quarter, or by 0.04 × 10²¹ V/m² where it is small.", "The remaining notes are on the crystal's structure and ground state.", "Spin–orbit coupling takes the ground state's density of states at the Fermi level from 0.41 to 0.26 per eV per atom."]}, "run_times": {"this_property": ["r²SCAN+rVV10 single point with electric field gradients (4 atoms, 8,788 k-points): 96 s on 4 vCPUs (Intel Xeon).", "r²SCAN+rVV10 single point with electric field gradients on a coarser k-mesh as a check (4 atoms, 4,000 k-points): 93 s on 4 vCPUs (Intel Xeon).", "r²SCAN+rVV10 single point (4 atoms, 2,048 k-points): 27 s on 4 vCPUs (AMD EPYC).", "Together these used 14 vCPU-minutes."]}}